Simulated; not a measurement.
{"formula": "La4AgAu3", "space_group": "Pm", "property": "plasma frequency and Fermi velocity", "method": {"name": "r²SCAN", "program": "The DFT code and BoltzTraP2 26.3.1", "known_error": "In our tests on 28 metals, its plasma frequencies missed the measured ones by 13% in the median and were mostly too high, most of all in the magnets Fe and FeSn, at 1.7 and 2.6 times the measured."}, "notes": ["BoltzTraP2 interpolated the bands from 1900 irreducible k-points. The sums over the Fermi surface are at 300 K, without spin–orbit coupling. The plasma frequency is Drude's, unscreened. All electrons are taken to have one mean free path λ, which isn't calculated. Correlations that make electrons heavier are left out."], "structure": {"cell": {"a": 5.957, "b": 4.894, "c": 7.64, "beta": 90.06}, "sites": [["La", "1a", 0, 0, 0], ["La", "1a", 0.2035, 0, 0.5069], ["La", "1b", 0.4859, 0.5, 0.1273], ["La", "1b", 0.7063, 0.5, 0.6375], ["Ag", "1a", 0.7053, 0, 0.3526], ["Au", "1a", 0.506, 0, 0.8591], ["Au", "1b", 0.2006, 0.5, 0.7745], ["Au", "1b", 0.9849, 0.5, 0.279]], "relaxed_in": "r²SCAN", "starting_structure": "a calculated one from the Open Quantum Materials Database"}, "values": {"plasma_frequency_eV": 2.45, "rms_fermi_velocity_1e5_m_per_s": 3.1, "resistivity_times_mean_free_path_1e-16_ohm_m2": 28.4, "lowest_plasma_frequency_eV": 2.19, "highest_plasma_frequency_eV": 2.64, "resistivity_times_mean_free_path_along_best_axis_1e-16_ohm_m2": 24.2, "resistivity_times_mean_free_path_along_worst_axis_1e-16_ohm_m2": 33.1}, "ground_state": {"method": "r²SCAN", "program": "dft", "energy_above_hull_meV_per_atom": 1, "magnetic_order": "none"}, "notes_on_the_results": {"notes": ["The plasma frequency is 2.64 eV at 2° from a, 2.51 at 2° from the normal to the ab plane and 2.19 along b, with a root mean square of 2.45. On their own k-mesh, these sums have 0.67 states per eV and atom at the Fermi level.", "The resistivity times λ is 24.2 × 10⁻¹⁶ Ω m² at 7° from a, 29.4 at 7° from the normal to the ab plane and 33.1 along b, with a harmonic mean of 28.4."]}, "run_times": {"this_property": ["r²SCAN single point with band energies, 8 runs (8 atoms, 200 k-points): from 20 s (bands at 95 k-points) to 56 s (bands at 950 k-points) on 16 vCPUs (AMD EPYC), summing to 4.6 min.", "BoltzTraP2, band interpolation and Boltzmann transport, 4 runs (8 atoms, 8 bands): from 4 s (95 irreducible k-points) to 16 s (1,900 irreducible k-points) on 4 vCPUs (AMD EPYC), summing to 28 s.", "Together these used 75 vCPU-minutes."]}}